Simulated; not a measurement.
{"formula": "CdFe2F6", "space_group": "P4_2/mnm", "property": "band gap", "method": {"name": "HSE06, without phonons or spin–orbit coupling", "program": "dft", "known_error": "In our tests on 44 magnetic insulators of 3d metals, HSE06 missed the measured gap, mostly an edge of absorption, by 0.7 eV on average, and was usually too wide."}, "notes": ["Excitations within a partly filled d shell can absorb light far below this gap.", "The remaining notes are on the crystal's structure and ground state.", "r²SCAN+U can choose the wrong magnetic order, or give one to a crystal that really has none."], "structure": {"cell": {"a": 4.842, "c": 10.131}, "sites": [["Cd", "2a", 0, 0, 0], ["Fe", "4e", 0, 0, 0.3331], ["F", "4f", 0.3161, 0.3161, 0], ["F", "8j", 0.2942, 0.2942, 0.3261]], "relaxed_in": "r²SCAN+U (U = 2.5 eV on Fe)", "starting_structure": "a guess, made by putting other elements into a known structure and scaling its cell"}, "values": {"band_gap_eV": 2.56, "gap_type": "direct", "valence_top_at": "Γ", "conduction_bottom_at": "Γ", "least_direct_gap_eV": 2.56, "sizes_of_the_largest_moments_within_atomic_spheres_μB": {"Fe": 3.47}}, "ground_state": {"method": "r²SCAN+U", "program": "dft", "energy_above_hull_meV_per_atom": 23, "band_gap_eV": 1.88, "magnetic_order": "antiferromagnetic"}, "run_times": {"this_property": ["HSE06 single point with band energies (18 atoms, 36 k-points, bands at 4 k-points, spin-polarised): 54 s on 16 vCPUs (Intel Xeon)."]}}